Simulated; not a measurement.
{"material": "amorphous Ga₀.₈Si₀.₂O₁.₆ on 4H-SiC", "family": "amorphous insulators on GaN and silicon carbide", "design": {"channel": "4H-SiC", "host": "Ga", "guest": "Si", "share": 0.2, "nitrogen": 0}, "what": "one periodic stack of amorphous Ga₀.₈Si₀.₂O₁.₆ and 4H-SiC(0001), with two interfaces", "formula": "Ga36C120H24O84Si129", "method": "Quenched from the melt with the learned potential PET-MAD, and partly relaxed in r²SCAN with the channel's inner planes held. The barriers use this stack's line-up, HSE06 edges for the channel, and dielectric-dependent PBE0 edges for the vibrating glass. The channel is two mirrored halves, whose backs are capped with hydrogen and face each other across a gap.", "check_against_measurements": {"summary": "Barriers for holes were compared with 18 photoemission values from three groups, mostly of simple oxides on GaN. A change of insulator within one group's values was 0.63 eV off, against 1.03 eV for predicting no change, but among the metal oxides alone it was hardly better than predicting no change. Barriers for electrons failed the same check (1.6 eV off, no better than no change), and oxynitrides, the interface's own dipole and the other properties are unchecked.", "properties": {"barrier for holes": {"bar": "missed, with an error in a change of 0.63 eV, where 0.5 was allowed and predicting no change gives 1.03", "least_change_taken_as_resolved": "0.65 eV"}}, "failed": {"barrier for electrons": "an error in a change of 1.63 eV, against a bar of 0.50 and 1.60 for predicting no change"}}, "known_limit": "Against 12 measured cases on GaN and SiC, ten of this method's conduction edges were within about 0.8 eV, as often high as low. MgO's was about 3 eV too low, and that of an oxide of Al and Ti 1.5 eV too high. So a change in the barrier for electrons between insulators was no better than predicting none.", "caveats": ["By our own rule, a cell is partly crystallised if its cations' strongest Bragg peak is over half a perfect crystal's. Glassy ones have 0.15 to 0.4 of it, and some lie between.", "The hybrid's gaps of these glasses can miss those of real films by about 2 eV either way. Silica's is 9.9 eV against a measured 8.9 (Afanas'ev and Stesmans, 2000), and MgO's barriers on GaN are 2.3 eV for holes and 0.1 for electrons, against a measured 1.2 and 2.8 (Supardan and colleagues, 2019)."], "quench_ps": 13.8, "partly_crystallised": false, "strongest_bragg_peak_of_the_cations": 0.421, "barriers_ev": {"electrons": 0.193, "holes": 2.305}, "r2scan_gap_at_one_k_point_ev": 2.625, "largest_force_left_ev_angstrom": 0.082, "structure_from_learned_potential": {"lattice_angstrom": [[9.228, 5.328, 0.0], [-9.228, 5.328, 0.0], [0.0, 0.0, 46.851]], "sites_fractional": [["Si", 0.0009, 0.5023, 0.5839], ["Si", 0.1716, 0.8396, 0.5839], ["Si", 0.0005, 0.9983, 0.5867], ["Si", 0.1638, 0.3316, 0.5846], ["Si", 0.327, 0.6679, 0.5858], ["Si", 0.3349, 0.1684, 0.5839], ["Si", 0.5028, 0.5077, 0.5857], ["Si", 0.663, 0.8331, 0.5847], ["Si", 0.4972, 0.0029, 0.5844], ["Si", 0.6646, 0.335, 0.5852], ["Si", 0.8345, 0.6638, 0.5854], ["Si", 0.8302, 0.169, 0.5846], ["C", 0.1648, 0.6698, 0.5708], ["C", 0.3343, 0.0039, 0.57], ["C", 0.1656, 0.1655, 0.5719], ["C", 0.3328, 0.5017, 0.5727], ["C", 0.4971, 0.8344, 0.5719], ["C", 0.5001, 0.3388, 0.5722], ["C", 0.6687, 0.6692, 0.5716], ["C", 0.8332, 0.0008, 0.573], ["C", 0.6644, 0.1684, 0.5713], ["C", 0.8319, 0.498, 0.5713], ["C", 0.9999, 0.8336, 0.5722], ["C", 0.9992, 0.3342, 0.5711], ["Si", 0.1664, 0.6673, 0.531], ["Si", 0.3335, 0.0005, 0.5305], ["Si", 0.1661, 0.166, 0.5314], ["Si", 0.3334, 0.5004, 0.5317], ["Si", 0.4992, 0.8334, 0.5315], ["Si", 0.5001, 0.3347, 0.5314], ["Si", 0.667, 0.6669, 0.5313], ["Si", 0.8335, 1.0, 0.5318], ["Si", 0.6663, 0.1671, 0.5311], ["Si", 0.833, 0.4995, 0.5312], ["Si", 0.9998, 0.8334, 0.5316], ["Si", 0.9998, 0.3335, 0.531], ["C", 0.1667, 0.5, 0.5179], ["C", 0.3333, 0.8333, 0.5179], ["C", 0.1667, 1.0, 0.5179], ["C", 0.3333, 0.3333, 0.5179], ["C", 0.5, 0.6667, 0.5179], ["C", 0.5, 0.1667, 0.5179], ["C", 0.6667, 0.5, 0.5179], ["C", 0.8333, 0.8333, 0.5179], ["C", 0.6667, 1.0, 0.5179], ["C", 0.8333, 0.3333, 0.5179], ["C", 0.0, 0.6667, 0.5179], ["C", 0.0, 0.1667, 0.5179], ["Si", 0.1667, 0.5, 0.4774], ["Si", 0.3333, 0.8333, 0.4774], ["Si", 0.1667, 1.0, 0.4774], ["Si", 0.3333, 0.3333, 0.4774], ["Si", 0.5, 0.6667, 0.4774], ["Si", 0.5, 0.1667, 0.4774], ["Si", 0.6667, 0.5, 0.4774], ["Si", 0.8333, 0.8333, 0.4774], ["Si", 0.6667, 1.0, 0.4774], ["Si", 0.8333, 0.3333, 0.4774], ["Si", 0.0, 0.6667, 0.4774], ["Si", 0.0, 0.1667, 0.4774], ["C", 0.1667, 0.6667, 0.464], ["C", 0.3333, 0.0, 0.464], ["C", 0.1667, 0.1667, 0.464], ["C", 0.3333, 0.5, 0.464], ["C", 0.5, 0.8333, 0.464], ["C", 0.5, 0.3333, 0.464], ["C", 0.6667, 0.6667, 0.464], ["C", 0.8333, 0.0, 0.464], ["C", 0.6667, 0.1667, 0.464], ["C", 0.8333, 0.5, 0.464], ["C", 0.0, 0.8333, 0.464], ["C", 0.0, 0.3333, 0.464], ["Si", 0.1667, 0.6667, 0.4237], ["Si", 0.3333, 0.0, 0.4237], ["Si", 0.1667, 0.1667, 0.4237], ["Si", 0.3333, 0.5, 0.4237], ["Si", 0.5, 0.8333, 0.4237], ["Si", 0.5, 0.3333, 0.4237], ["Si", 0.6667, 0.6667, 0.4237], ["Si", 0.8333, 0.0, 0.4237], ["Si", 0.6667, 0.1667, 0.4237], ["Si", 0.8333, 0.5, 0.4237], ["Si", 0.0, 0.8333, 0.4237], ["Si", 0.0, 0.3333, 0.4237], ["C", 1.0, 0.5, 0.4104], ["C", 0.1667, 0.8333, 0.4104], ["C", 0.0, 0.0, 0.4104], ["C", 0.1667, 0.3333, 0.4104], ["C", 0.3333, 0.6667, 0.4104], ["C", 0.3333, 0.1667, 0.4104], ["C", 0.5, 0.5, 0.4104], ["C", 0.6667, 0.8333, 0.4104], ["C", 0.5, 1.0, 0.4104], ["C", 0.6667, 0.3333, 0.4104], ["C", 0.8333, 0.6667, 0.4104], ["C", 0.8333, 0.1667, 0.4104], ["Si", 1.0, 0.5, 0.37], ["Si", 0.1667, 0.8333, 0.37], ["Si", 0.0, 0.0, 0.37], ["Si", 0.1667, 0.3333, 0.37], ["Si", 0.3333, 0.6667, 0.37], ["Si", 0.3333, 0.1667, 0.37], ["Si", 0.5, 0.5, 0.37], ["Si", 0.6667, 0.8333, 0.37], ["Si", 0.5, 1.0, 0.37], ["Si", 0.6667, 0.3333, 0.37], ["Si", 0.8333, 0.6667, 0.37], ["Si", 0.8333, 0.1667, 0.37], ["C", 0.1667, 0.6667, 0.3565], ["C", 0.3333, 0.0, 0.3565], ["C", 0.1667, 0.1667, 0.3565], ["C", 0.3333, 0.5, 0.3565], ["C", 0.5, 0.8333, 0.3565], ["C", 0.5, 0.3333, 0.3565], ["C", 0.6667, 0.6667, 0.3565], ["C", 0.8333, 0.0, 0.3565], ["C", 0.6667, 0.1667, 0.3565], ["C", 0.8333, 0.5, 0.3565], ["C", 0.0, 0.8333, 0.3565], ["C", 0.0, 0.3333, 0.3565], ["H", 0.1667, 0.6667, 0.3337], ["H", 0.3333, 0.0, 0.3337], ["H", 0.1667, 0.1667, 0.3337], ["H", 0.3333, 0.5, 0.3337], ["H", 0.5, 0.8333, 0.3337], ["H", 0.5, 0.3333, 0.3337], ["H", 0.6667, 0.6667, 0.3337], ["H", 0.8333, 0.0, 0.3337], ["H", 0.6667, 0.1667, 0.3337], ["H", 0.8333, 0.5, 0.3337], ["H", 0.0, 0.8333, 0.3337], ["H", 0.0, 0.3333, 0.3337], ["Si", 0.0108, 0.5046, 0.9989], ["Si", 0.1698, 0.8384, 0.0012], ["Si", 0.0, 0.0013, 0.0002], ["Si", 0.1676, 0.3307, 0.0001], ["Si", 0.336, 0.6743, 0.0016], ["Si", 0.3368, 0.1685, 0.9995], ["Si", 0.4922, 0.499, 0.9981], ["Si", 0.6683, 0.8357, 0.0002], ["Si", 0.5033, 0.0049, 0.9995], ["Si", 0.6684, 0.3367, 0.9998], ["Si", 0.8341, 0.6673, 0.9999], ["Si", 0.8314, 0.1628, 0.9976], ["C", 0.1682, 0.6708, 0.0144], ["C", 0.3361, 0.0025, 0.0138], ["C", 0.1687, 0.1661, 0.0135], ["C", 0.3314, 0.5024, 0.0135], ["C", 0.5032, 0.8383, 0.0136], ["C", 0.5017, 0.3378, 0.013], ["C", 0.6643, 0.6644, 0.0121], ["C", 0.8341, 0.0013, 0.0138], ["C", 0.6694, 0.1707, 0.0129], ["C", 0.839, 0.5022, 0.0118], ["C", 0.9996, 0.8333, 0.0134], ["C", 0.9997, 0.3322, 0.0117], ["Si", 0.1666, 0.6672, 0.0542], ["Si", 0.3341, 0.0007, 0.0538], ["Si", 0.167, 0.1665, 0.0536], ["Si", 0.3332, 0.5002, 0.0537], ["Si", 0.5009, 0.8347, 0.0538], ["Si", 0.5002, 0.3343, 0.0533], ["Si", 0.6658, 0.6658, 0.0532], ["Si", 0.8334, 0.0006, 0.0536], ["Si", 0.6672, 0.1672, 0.0532], ["Si", 0.8345, 0.5002, 0.0532], ["Si", 0.9996, 0.8333, 0.0538], ["Si", 0.9994, 0.3327, 0.0529], ["C", 0.1667, 0.5, 0.0671], ["C", 0.3333, 0.8333, 0.0671], ["C", 0.1667, 1.0, 0.0671], ["C", 0.3333, 0.3333, 0.0671], ["C", 0.5, 0.6667, 0.0671], ["C", 0.5, 0.1667, 0.0671], ["C", 0.6667, 0.5, 0.0671], ["C", 0.8333, 0.8333, 0.0671], ["C", 0.6667, 1.0, 0.0671], ["C", 0.8333, 0.3333, 0.0671], ["C", 0.0, 0.6667, 0.0671], ["C", 0.0, 0.1667, 0.0671], ["Si", 0.1667, 0.5, 0.1075], ["Si", 0.3333, 0.8333, 0.1075], ["Si", 0.1667, 1.0, 0.1075], ["Si", 0.3333, 0.3333, 0.1075], ["Si", 0.5, 0.6667, 0.1075], ["Si", 0.5, 0.1667, 0.1075], ["Si", 0.6667, 0.5, 0.1075], ["Si", 0.8333, 0.8333, 0.1075], ["Si", 0.6667, 1.0, 0.1075], ["Si", 0.8333, 0.3333, 0.1075], ["Si", 0.0, 0.6667, 0.1075], ["Si", 0.0, 0.1667, 0.1075], ["C", 0.1667, 0.6667, 0.1209], ["C", 0.3333, 0.0, 0.1209], ["C", 0.1667, 0.1667, 0.1209], ["C", 0.3333, 0.5, 0.1209], ["C", 0.5, 0.8333, 0.1209], ["C", 0.5, 0.3333, 0.1209], ["C", 0.6667, 0.6667, 0.1209], ["C", 0.8333, 0.0, 0.1209], ["C", 0.6667, 0.1667, 0.1209], ["C", 0.8333, 0.5, 0.1209], ["C", 0.0, 0.8333, 0.1209], ["C", 0.0, 0.3333, 0.1209], ["Si", 0.1667, 0.6667, 0.1612], ["Si", 0.3333, 0.0, 0.1612], ["Si", 0.1667, 0.1667, 0.1612], ["Si", 0.3333, 0.5, 0.1612], ["Si", 0.5, 0.8333, 0.1612], ["Si", 0.5, 0.3333, 0.1612], ["Si", 0.6667, 0.6667, 0.1612], ["Si", 0.8333, 0.0, 0.1612], ["Si", 0.6667, 0.1667, 0.1612], ["Si", 0.8333, 0.5, 0.1612], ["Si", 0.0, 0.8333, 0.1612], ["Si", 0.0, 0.3333, 0.1612], ["C", 1.0, 0.5, 0.1745], ["C", 0.1667, 0.8333, 0.1745], ["C", 0.0, 0.0, 0.1745], ["C", 0.1667, 0.3333, 0.1745], ["C", 0.3333, 0.6667, 0.1745], ["C", 0.3333, 0.1667, 0.1745], ["C", 0.5, 0.5, 0.1745], ["C", 0.6667, 0.8333, 0.1745], ["C", 0.5, 1.0, 0.1745], ["C", 0.6667, 0.3333, 0.1745], ["C", 0.8333, 0.6667, 0.1745], ["C", 0.8333, 0.1667, 0.1745], ["Si", 1.0, 0.5, 0.215], ["Si", 0.1667, 0.8333, 0.215], ["Si", 0.0, 0.0, 0.215], ["Si", 0.1667, 0.3333, 0.215], ["Si", 0.3333, 0.6667, 0.215], ["Si", 0.3333, 0.1667, 0.215], ["Si", 0.5, 0.5, 0.215], ["Si", 0.6667, 0.8333, 0.215], ["Si", 0.5, 1.0, 0.215], ["Si", 0.6667, 0.3333, 0.215], ["Si", 0.8333, 0.6667, 0.215], ["Si", 0.8333, 0.1667, 0.215], ["C", 0.1667, 0.6667, 0.2284], ["C", 0.3333, 0.0, 0.2284], ["C", 0.1667, 0.1667, 0.2284], ["C", 0.3333, 0.5, 0.2284], ["C", 0.5, 0.8333, 0.2284], ["C", 0.5, 0.3333, 0.2284], ["C", 0.6667, 0.6667, 0.2284], ["C", 0.8333, 0.0, 0.2284], ["C", 0.6667, 0.1667, 0.2284], ["C", 0.8333, 0.5, 0.2284], ["C", 0.0, 0.8333, 0.2284], ["C", 0.0, 0.3333, 0.2284], ["H", 0.1667, 0.6667, 0.2513], ["H", 0.3333, 0.0, 0.2513], ["H", 0.1667, 0.1667, 0.2513], ["H", 0.3333, 0.5, 0.2513], ["H", 0.5, 0.8333, 0.2513], ["H", 0.5, 0.3333, 0.2513], ["H", 0.6667, 0.6667, 0.2513], ["H", 0.8333, 0.0, 0.2513], ["H", 0.6667, 0.1667, 0.2513], ["H", 0.8333, 0.5, 0.2513], ["H", 0.0, 0.8333, 0.2513], ["H", 0.0, 0.3333, 0.2513], ["O", 0.8213, 0.1454, 0.9631], ["O", 0.937, 0.9363, 0.6825], ["O", 0.627, 0.0145, 0.9104], ["O", 0.8719, 0.7265, 0.8726], ["O", 0.2017, 0.018, 0.6596], ["Ga", 0.1425, 0.3977, 0.7909], ["Si", 0.3104, 0.4101, 0.9428], ["O", 0.3428, 0.1638, 0.6191], ["O", 0.3899, 0.7429, 0.8682], ["Ga", 0.4893, 0.8657, 0.6808], ["O", 0.6452, 0.8165, 0.6196], ["O", 0.9971, 0.9946, 0.9659], ["O", 0.4899, 0.4578, 0.7181], ["Ga", 0.8619, 0.1681, 0.8021], ["O", 0.3827, 0.9862, 0.7448], ["O", 0.3354, 0.3328, 0.6609], ["Ga", 0.9941, 0.3343, 0.641], ["O", 0.3505, 0.1716, 0.9653], ["O", 0.6936, 0.3336, 0.735], ["O", 0.0496, 0.5705, 0.8638], ["O", 0.8342, 0.6655, 0.9639], ["O", 0.9404, 0.6383, 0.7671], ["Si", 0.7207, 0.8676, 0.8288], ["Ga", 0.7556, 0.4947, 0.9384], ["O", 0.0477, 0.5239, 0.9639], ["Ga", 0.7747, 0.7812, 0.6983], ["O", 0.3829, 0.2377, 0.8687], ["Ga", 0.3947, 0.5831, 0.8478], ["O", 0.7055, 0.4009, 0.8664], ["O", 0.3342, 0.8636, 0.6612], ["O", 0.0174, 0.5513, 0.7179], ["O", 0.782, 0.863, 0.9166], ["O", 0.1437, 0.3132, 0.6193], ["Ga", 0.6975, 0.231, 0.8844], ["O", 0.5668, 0.721, 0.82], ["O", 0.2505, 0.5107, 0.9268], ["O", 0.2348, 0.4178, 0.711], ["O", 0.4849, 0.1463, 0.661], ["O", 0.5765, 0.2562, 0.9112], ["Ga", 0.0559, 0.4188, 0.7022], ["O", 0.8717, 0.8827, 0.8181], ["O", 0.2005, 0.8607, 0.6187], ["O", 0.0457, 0.8594, 0.9196], ["O", 0.0426, 0.1882, 0.7906], ["O", 0.2019, 0.7244, 0.9206], ["Ga", 0.5444, 0.3987, 0.8867], ["O", 0.0708, 0.083, 0.8748], ["Ga", 0.8767, 0.554, 0.8797], ["Ga", 0.0347, 0.9038, 0.8795], ["Ga", 0.1785, 0.6829, 0.6447], ["O", 0.8377, 0.6519, 0.6197], ["O", 0.0158, 0.2005, 0.6651], ["Ga", 0.6974, 0.711, 0.889], ["O", 0.4591, 0.4888, 0.963], ["O", 0.2049, 0.8908, 0.8698], ["Ga", 0.5004, 0.3237, 0.6494], ["O", 0.98, 0.3509, 0.8183], ["Ga", 0.6581, 0.4489, 0.7123], ["O", 0.3303, 0.6895, 0.967], ["Ga", 0.2246, 0.2589, 0.8815], ["Ga", 0.8224, 0.7095, 0.7581], ["Ga", 0.2833, 0.0686, 0.7574], ["Ga", 0.3201, 0.4867, 0.675], ["Si", 0.3415, 0.0067, 0.6423], ["O", 0.4899, 0.02, 0.6191], ["O", 0.7179, 0.9066, 0.714], ["Ga", 0.7127, 0.983, 0.9404], ["O", 0.7195, 0.7064, 0.6624], ["Ga", 0.6708, 0.1721, 0.6464], ["O", 0.5112, 0.0164, 0.9647], ["Ga", 0.0108, 0.9988, 0.7908], ["Ga", 0.0079, 0.8618, 0.6537], ["Ga", 0.7054, 0.905, 0.7545], ["Si", 0.0429, 0.5863, 0.7519], ["Ga", 0.5673, 0.9198, 0.8765], ["O", 0.2104, 0.4075, 0.8632], ["O", 0.5258, 0.5573, 0.87], ["O", 0.1783, 0.325, 0.9655], ["O", 0.2139, 0.7024, 0.7578], ["Si", 0.3697, 0.828, 0.7451], ["O", 0.1745, 0.8433, 0.966], ["O", 0.5351, 0.069, 0.8643], ["O", 0.5206, 0.5293, 0.6219], ["O", 0.8235, 0.1813, 0.6193], ["Si", 0.3361, 0.3835, 0.7344], ["O", 0.0099, 0.4227, 0.7637], ["Ga", 0.375, 0.0683, 0.8796], ["O", 0.3078, 0.663, 0.6198], ["O", 0.8959, 0.9121, 0.7583], ["Si", 0.1966, 0.6032, 0.945], ["O", 0.7885, 0.6482, 0.7197], ["O", 0.0127, 0.9958, 0.622], ["O", 0.3236, 0.4616, 0.7639], ["O", 0.7194, 0.0146, 0.8206], ["O", 0.6572, 0.3371, 0.6206], ["O", 0.1509, 0.5019, 0.6664], ["O", 0.766, 0.1097, 0.7659], ["O", 0.6439, 0.699, 0.7654], ["Si", 0.1921, 0.8705, 0.9325], ["O", 0.6958, 0.8596, 0.8642], ["Ga", 0.2143, 0.7235, 0.8773], ["O", 0.4683, 0.6742, 0.6648], ["Ga", 0.8163, 0.27, 0.743], ["O", 0.662, 0.4437, 0.6719], ["O", 0.3335, 0.0094, 0.9192], ["O", 0.3028, 0.548, 0.8112], ["O", 0.0086, 0.5039, 0.6191], ["O", 0.8428, 0.3463, 0.6609], ["Ga", 0.1578, 0.1684, 0.6466], ["Ga", 0.0223, 0.3795, 0.8571], ["Ga", 0.8881, 0.8398, 0.9438], ["O", 0.3978, 0.7864, 0.7135], ["O", 0.2778, 0.2136, 0.7394], ["O", 0.671, 0.8343, 0.9657], ["O", 0.0114, 0.6884, 0.6605], ["O", 0.6534, 0.5482, 0.9137], ["O", 0.326, 0.3242, 0.9161], ["O", 0.9077, 0.2355, 0.7125], ["Ga", 0.8556, 0.0699, 0.6882], ["O", 0.1767, 0.9957, 0.7882], ["O", 0.6639, 0.3417, 0.9643], ["Si", 0.5919, 0.6824, 0.6417], ["O", 0.6688, 0.0229, 0.6698], ["Ga", 0.4654, 0.6444, 0.7843], ["Ga", 0.4904, 0.1561, 0.9446], ["Ga", 0.8351, 0.5166, 0.6485], ["O", 0.9011, 0.5159, 0.9162], ["O", 0.494, 0.8217, 0.7657], ["O", 0.8713, 0.2505, 0.8776]]}, "structure_after_r2scan": {"lattice_angstrom": [[9.228, 5.328, 0.0], [-9.228, 5.328, 0.0], [0.0, 0.0, 46.851]], "sites_fractional": [["Si", 0.9998, 0.499, 0.5842], ["Si", 0.1713, 0.8367, 0.5837], ["Si", 0.0018, 0.9975, 0.586], ["Si", 0.164, 0.3292, 0.5846], ["Si", 0.3262, 0.6643, 0.5857], ["Si", 0.335, 0.1659, 0.584], ["Si", 0.502, 0.5044, 0.5852], ["Si", 0.6629, 0.83, 0.5851], ["Si", 0.4972, 0.0001, 0.5843], ["Si", 0.6654, 0.3345, 0.5853], ["Si", 0.8377, 0.6661, 0.5858], ["Si", 0.8293, 0.1654, 0.5846], ["C", 0.164, 0.6666, 0.5709], ["C", 0.3344, 0.0014, 0.5701], ["C", 0.1668, 0.1646, 0.5717], ["C", 0.3325, 0.4993, 0.5725], ["C", 0.4972, 0.8319, 0.5722], ["C", 0.5, 0.3361, 0.5722], ["C", 0.6695, 0.6673, 0.5718], ["C", 0.8326, 0.9982, 0.5731], ["C", 0.6644, 0.1669, 0.5715], ["C", 0.8325, 0.4982, 0.5717], ["C", 0.0013, 0.8331, 0.5718], ["C", 0.9987, 0.3316, 0.5713], ["Si", 0.1661, 0.6666, 0.531], ["Si", 0.3334, 0.0001, 0.5306], ["Si", 0.1665, 0.1659, 0.5313], ["Si", 0.3333, 0.4999, 0.5316], ["Si", 0.4992, 0.8329, 0.5316], ["Si", 0.5, 0.3341, 0.5314], ["Si", 0.6674, 0.6667, 0.5314], ["Si", 0.8333, 0.9994, 0.5318], ["Si", 0.6662, 0.1669, 0.5312], ["Si", 0.8331, 0.4997, 0.5313], ["Si", 0.0, 0.8332, 0.5314], ["Si", 0.9997, 0.333, 0.5311], ["C", 0.1667, 0.5, 0.5179], ["C", 0.3333, 0.8333, 0.5179], ["C", 0.1667, 1.0, 0.5179], ["C", 0.3333, 0.3333, 0.5179], ["C", 0.5, 0.6667, 0.5179], ["C", 0.5, 0.1667, 0.5179], ["C", 0.6667, 0.5, 0.5179], ["C", 0.8333, 0.8333, 0.5179], ["C", 0.6667, 1.0, 0.5179], ["C", 0.8333, 0.3333, 0.5179], ["C", 0.0, 0.6667, 0.5179], ["C", 0.0, 0.1667, 0.5179], ["Si", 0.1667, 0.5, 0.4774], ["Si", 0.3333, 0.8333, 0.4774], ["Si", 0.1667, 1.0, 0.4774], ["Si", 0.3333, 0.3333, 0.4774], ["Si", 0.5, 0.6667, 0.4774], ["Si", 0.5, 0.1667, 0.4774], ["Si", 0.6667, 0.5, 0.4774], ["Si", 0.8333, 0.8333, 0.4774], ["Si", 0.6667, 1.0, 0.4774], ["Si", 0.8333, 0.3333, 0.4774], ["Si", 0.0, 0.6667, 0.4774], ["Si", 0.0, 0.1667, 0.4774], ["C", 0.1667, 0.6667, 0.464], ["C", 0.3333, 0.0, 0.464], ["C", 0.1667, 0.1667, 0.464], ["C", 0.3333, 0.5, 0.464], ["C", 0.5, 0.8333, 0.464], ["C", 0.5, 0.3333, 0.464], ["C", 0.6667, 0.6667, 0.464], ["C", 0.8333, 0.0, 0.464], ["C", 0.6667, 0.1667, 0.464], ["C", 0.8333, 0.5, 0.464], ["C", 0.0, 0.8333, 0.464], ["C", 0.0, 0.3333, 0.464], ["Si", 0.1667, 0.6667, 0.4237], ["Si", 0.3333, 0.0, 0.4237], ["Si", 0.1667, 0.1667, 0.4237], ["Si", 0.3333, 0.5, 0.4237], ["Si", 0.5, 0.8333, 0.4237], ["Si", 0.5, 0.3333, 0.4237], ["Si", 0.6667, 0.6667, 0.4237], ["Si", 0.8333, 0.0, 0.4237], ["Si", 0.6667, 0.1667, 0.4237], ["Si", 0.8333, 0.5, 0.4237], ["Si", 0.0, 0.8333, 0.4237], ["Si", 0.0, 0.3333, 0.4237], ["C", 1.0, 0.5, 0.4104], ["C", 0.1667, 0.8333, 0.4104], ["C", 0.0, 0.0, 0.4104], ["C", 0.1667, 0.3333, 0.4104], ["C", 0.3333, 0.6667, 0.4104], ["C", 0.3333, 0.1667, 0.4104], ["C", 0.5, 0.5, 0.4104], ["C", 0.6667, 0.8333, 0.4104], ["C", 0.5, 1.0, 0.4104], ["C", 0.6667, 0.3333, 0.4104], ["C", 0.8333, 0.6667, 0.4104], ["C", 0.8333, 0.1667, 0.4104], ["Si", 1.0, 0.5, 0.37], ["Si", 0.1667, 0.8333, 0.37], ["Si", 0.0, 0.0, 0.37], ["Si", 0.1667, 0.3333, 0.37], ["Si", 0.3333, 0.6667, 0.37], ["Si", 0.3333, 0.1667, 0.37], ["Si", 0.5, 0.5, 0.37], ["Si", 0.6667, 0.8333, 0.37], ["Si", 0.5, 1.0, 0.37], ["Si", 0.6667, 0.3333, 0.37], ["Si", 0.8333, 0.6667, 0.37], ["Si", 0.8333, 0.1667, 0.37], ["C", 0.1667, 0.6667, 0.3565], ["C", 0.3333, 0.0, 0.3565], ["C", 0.1667, 0.1667, 0.3565], ["C", 0.3333, 0.5, 0.3565], ["C", 0.5, 0.8333, 0.3565], ["C", 0.5, 0.3333, 0.3565], ["C", 0.6667, 0.6667, 0.3565], ["C", 0.8333, 0.0, 0.3565], ["C", 0.6667, 0.1667, 0.3565], ["C", 0.8333, 0.5, 0.3565], ["C", 0.0, 0.8333, 0.3565], ["C", 0.0, 0.3333, 0.3565], ["H", 0.1667, 0.6667, 0.3337], ["H", 0.3333, 0.0, 0.3337], ["H", 0.1667, 0.1667, 0.3337], ["H", 0.3333, 0.5, 0.3337], ["H", 0.5, 0.8333, 0.3337], ["H", 0.5, 0.3333, 0.3337], ["H", 0.6667, 0.6667, 0.3337], ["H", 0.8333, 0.0, 0.3337], ["H", 0.6667, 0.1667, 0.3337], ["H", 0.8333, 0.5, 0.3337], ["H", 0.0, 0.8333, 0.3337], ["H", 0.0, 0.3333, 0.3337], ["Si", 0.0099, 0.5023, 0.9994], ["Si", 0.1679, 0.8351, 0.0013], ["Si", 0.9985, 0.9987, 1.0], ["Si", 0.1662, 0.3286, 0.0006], ["Si", 0.3344, 0.6711, 0.0017], ["Si", 0.3349, 0.1659, 0.0], ["Si", 0.4903, 0.4961, 0.9982], ["Si", 0.6688, 0.8346, 0.0001], ["Si", 0.5027, 0.0025, 0.0004], ["Si", 0.6662, 0.3343, 0.9998], ["Si", 0.8327, 0.6645, 0.9996], ["Si", 0.8324, 0.165, 0.999], ["C", 0.1676, 0.6691, 0.0145], ["C", 0.3351, 1.0, 0.0137], ["C", 0.1671, 0.1637, 0.0135], ["C", 0.3306, 0.5006, 0.0136], ["C", 0.5028, 0.8358, 0.0134], ["C", 0.5002, 0.3358, 0.013], ["C", 0.6634, 0.663, 0.0116], ["C", 0.8336, 0.0003, 0.0139], ["C", 0.6676, 0.1691, 0.0134], ["C", 0.8376, 0.4998, 0.0116], ["C", 0.9984, 0.8311, 0.0133], ["C", 0.0002, 0.3319, 0.0125], ["Si", 0.1664, 0.6668, 0.0542], ["Si", 0.3339, 0.0001, 0.0538], ["Si", 0.1666, 0.1658, 0.0536], ["Si", 0.333, 0.4999, 0.0537], ["Si", 0.5007, 0.8342, 0.0538], ["Si", 0.4999, 0.334, 0.0534], ["Si", 0.6656, 0.6655, 0.053], ["Si", 0.8335, 0.0003, 0.0536], ["Si", 0.6668, 0.1671, 0.0536], ["Si", 0.8344, 0.4999, 0.0531], ["Si", 0.9994, 0.8327, 0.0536], ["Si", 0.9996, 0.3327, 0.0533], ["C", 0.1667, 0.5, 0.0671], ["C", 0.3333, 0.8333, 0.0671], ["C", 0.1667, 1.0, 0.0671], ["C", 0.3333, 0.3333, 0.0671], ["C", 0.5, 0.6667, 0.0671], ["C", 0.5, 0.1667, 0.0671], ["C", 0.6667, 0.5, 0.0671], ["C", 0.8333, 0.8333, 0.0671], ["C", 0.6667, 1.0, 0.0671], ["C", 0.8333, 0.3333, 0.0671], ["C", 0.0, 0.6667, 0.0671], ["C", 0.0, 0.1667, 0.0671], ["Si", 0.1667, 0.5, 0.1075], ["Si", 0.3333, 0.8333, 0.1075], ["Si", 0.1667, 1.0, 0.1075], ["Si", 0.3333, 0.3333, 0.1075], ["Si", 0.5, 0.6667, 0.1075], ["Si", 0.5, 0.1667, 0.1075], ["Si", 0.6667, 0.5, 0.1075], ["Si", 0.8333, 0.8333, 0.1075], ["Si", 0.6667, 1.0, 0.1075], ["Si", 0.8333, 0.3333, 0.1075], ["Si", 0.0, 0.6667, 0.1075], ["Si", 0.0, 0.1667, 0.1075], ["C", 0.1667, 0.6667, 0.1209], ["C", 0.3333, 0.0, 0.1209], ["C", 0.1667, 0.1667, 0.1209], ["C", 0.3333, 0.5, 0.1209], ["C", 0.5, 0.8333, 0.1209], ["C", 0.5, 0.3333, 0.1209], ["C", 0.6667, 0.6667, 0.1209], ["C", 0.8333, 0.0, 0.1209], ["C", 0.6667, 0.1667, 0.1209], ["C", 0.8333, 0.5, 0.1209], ["C", 0.0, 0.8333, 0.1209], ["C", 0.0, 0.3333, 0.1209], ["Si", 0.1667, 0.6667, 0.1612], ["Si", 0.3333, 0.0, 0.1612], ["Si", 0.1667, 0.1667, 0.1612], ["Si", 0.3333, 0.5, 0.1612], ["Si", 0.5, 0.8333, 0.1612], ["Si", 0.5, 0.3333, 0.1612], ["Si", 0.6667, 0.6667, 0.1612], ["Si", 0.8333, 0.0, 0.1612], ["Si", 0.6667, 0.1667, 0.1612], ["Si", 0.8333, 0.5, 0.1612], ["Si", 0.0, 0.8333, 0.1612], ["Si", 0.0, 0.3333, 0.1612], ["C", 1.0, 0.5, 0.1745], ["C", 0.1667, 0.8333, 0.1745], ["C", 0.0, 0.0, 0.1745], ["C", 0.1667, 0.3333, 0.1745], ["C", 0.3333, 0.6667, 0.1745], ["C", 0.3333, 0.1667, 0.1745], ["C", 0.5, 0.5, 0.1745], ["C", 0.6667, 0.8333, 0.1745], ["C", 0.5, 1.0, 0.1745], ["C", 0.6667, 0.3333, 0.1745], ["C", 0.8333, 0.6667, 0.1745], ["C", 0.8333, 0.1667, 0.1745], ["Si", 1.0, 0.5, 0.215], ["Si", 0.1667, 0.8333, 0.215], ["Si", 0.0, 0.0, 0.215], ["Si", 0.1667, 0.3333, 0.215], ["Si", 0.3333, 0.6667, 0.215], ["Si", 0.3333, 0.1667, 0.215], ["Si", 0.5, 0.5, 0.215], ["Si", 0.6667, 0.8333, 0.215], ["Si", 0.5, 1.0, 0.215], ["Si", 0.6667, 0.3333, 0.215], ["Si", 0.8333, 0.6667, 0.215], ["Si", 0.8333, 0.1667, 0.215], ["C", 0.1667, 0.6667, 0.2284], ["C", 0.3333, 0.0, 0.2284], ["C", 0.1667, 0.1667, 0.2284], ["C", 0.3333, 0.5, 0.2284], ["C", 0.5, 0.8333, 0.2284], ["C", 0.5, 0.3333, 0.2284], ["C", 0.6667, 0.6667, 0.2284], ["C", 0.8333, 0.0, 0.2284], ["C", 0.6667, 0.1667, 0.2284], ["C", 0.8333, 0.5, 0.2284], ["C", 0.0, 0.8333, 0.2284], ["C", 0.0, 0.3333, 0.2284], ["H", 0.1667, 0.6667, 0.2513], ["H", 0.3333, 0.0, 0.2513], ["H", 0.1667, 0.1667, 0.2513], ["H", 0.3333, 0.5, 0.2513], ["H", 0.5, 0.8333, 0.2513], ["H", 0.5, 0.3333, 0.2513], ["H", 0.6667, 0.6667, 0.2513], ["H", 0.8333, 0.0, 0.2513], ["H", 0.6667, 0.1667, 0.2513], ["H", 0.8333, 0.5, 0.2513], ["H", 0.0, 0.8333, 0.2513], ["H", 0.0, 0.3333, 0.2513], ["O", 0.8217, 0.1558, 0.9645], ["O", 0.93, 0.9129, 0.6794], ["O", 0.63, 0.0037, 0.9103], ["O", 0.8677, 0.7003, 0.8712], ["O", 0.1994, 0.0048, 0.6591], ["Ga", 0.1395, 0.3751, 0.7915], ["Si", 0.3057, 0.3996, 0.9431], ["O", 0.3431, 0.159, 0.6193], ["O", 0.3842, 0.7189, 0.8696], ["Ga", 0.4857, 0.8507, 0.6804], ["O", 0.6457, 0.8101, 0.6202], ["O", 0.9926, 0.9887, 0.9657], ["O", 0.492, 0.432, 0.7196], ["Ga", 0.8594, 0.1463, 0.8024], ["O", 0.3775, 0.964, 0.7459], ["O", 0.3387, 0.3234, 0.6608], ["Ga", 0.9933, 0.3203, 0.6408], ["O", 0.3458, 0.1652, 0.9657], ["O", 0.6986, 0.3145, 0.7353], ["O", 0.0473, 0.5477, 0.8643], ["O", 0.8287, 0.6603, 0.9637], ["O", 0.9418, 0.6185, 0.7668], ["Si", 0.7133, 0.8478, 0.8286], ["Ga", 0.7559, 0.4901, 0.9387], ["O", 0.0472, 0.518, 0.9644], ["Ga", 0.7751, 0.7602, 0.6973], ["O", 0.3759, 0.2154, 0.8694], ["Ga", 0.3883, 0.5602, 0.848], ["O", 0.7024, 0.3748, 0.866], ["O", 0.3326, 0.8527, 0.6612], ["O", 0.0185, 0.5288, 0.718], ["O", 0.7785, 0.8337, 0.9129], ["O", 0.144, 0.3072, 0.6194], ["Ga", 0.6917, 0.2038, 0.885], ["O", 0.5609, 0.7013, 0.8194], ["O", 0.2499, 0.5033, 0.927], ["O", 0.2387, 0.4011, 0.7106], ["O", 0.4854, 0.1363, 0.6611], ["O", 0.5705, 0.2347, 0.9107], ["Ga", 0.0566, 0.397, 0.7021], ["O", 0.8655, 0.8635, 0.8184], ["O", 0.1982, 0.853, 0.6188], ["O", 0.0375, 0.8456, 0.9205], ["O", 0.0408, 0.1664, 0.7916], ["O", 0.1965, 0.7126, 0.921], ["Ga", 0.543, 0.3755, 0.8854], ["O", 0.0663, 0.062, 0.8749], ["Ga", 0.8731, 0.5299, 0.8792], ["Ga", 0.0202, 0.8802, 0.8809], ["Ga", 0.1766, 0.6702, 0.6449], ["O", 0.8541, 0.6651, 0.6206], ["O", 0.0173, 0.1863, 0.665], ["Ga", 0.6923, 0.6837, 0.8879], ["O", 0.4551, 0.4816, 0.963], ["O", 0.1963, 0.8687, 0.8709], ["Ga", 0.5042, 0.315, 0.6495], ["O", 0.9764, 0.3287, 0.8187], ["Ga", 0.6623, 0.4296, 0.7127], ["O", 0.3295, 0.685, 0.9669], ["Ga", 0.2187, 0.2372, 0.8824], ["Ga", 0.8232, 0.6897, 0.758], ["Ga", 0.2791, 0.048, 0.7579], ["Ga", 0.319, 0.4742, 0.6744], ["Si", 0.3405, 0.9961, 0.6423], ["O", 0.4885, 0.0129, 0.6193], ["O", 0.7243, 0.8888, 0.714], ["Ga", 0.6785, 0.9963, 0.9465], ["O", 0.7015, 0.6778, 0.663], ["Ga", 0.6708, 0.1572, 0.6475], ["O", 0.516, 0.0138, 0.9647], ["Ga", 0.0085, 0.9771, 0.7918], ["Ga", 0.0055, 0.8439, 0.6497], ["Ga", 0.7071, 0.8838, 0.7542], ["Si", 0.0433, 0.5644, 0.7519], ["Ga", 0.5629, 0.8962, 0.8776], ["O", 0.2063, 0.3857, 0.8634], ["O", 0.5223, 0.5323, 0.8683], ["O", 0.1746, 0.3201, 0.966], ["O", 0.2147, 0.6788, 0.758], ["Si", 0.3687, 0.8078, 0.7453], ["O", 0.1745, 0.8374, 0.9663], ["O", 0.527, 0.0425, 0.8649], ["O", 0.5178, 0.5226, 0.6212], ["O", 0.821, 0.1721, 0.6195], ["Si", 0.3357, 0.3622, 0.7344], ["O", 0.0096, 0.4012, 0.7641], ["Ga", 0.3672, 0.045, 0.8797], ["O", 0.3042, 0.6537, 0.6197], ["O", 0.8975, 0.8916, 0.7589], ["Si", 0.1949, 0.5945, 0.9453], ["O", 0.7897, 0.6301, 0.7196], ["O", 0.017, 0.9931, 0.6211], ["O", 0.324, 0.4412, 0.7638], ["O", 0.7138, 0.9958, 0.8207], ["O", 0.6623, 0.3414, 0.621], ["O", 0.1497, 0.487, 0.6665], ["O", 0.7673, 0.0875, 0.7658], ["O", 0.6449, 0.6792, 0.7656], ["Si", 0.184, 0.8576, 0.9327], ["O", 0.6866, 0.8359, 0.8636], ["Ga", 0.2092, 0.704, 0.8777], ["O", 0.4613, 0.6636, 0.6643], ["Ga", 0.8191, 0.2482, 0.743], ["O", 0.6664, 0.4277, 0.6726], ["O", 0.3276, 0.9965, 0.9199], ["O", 0.2992, 0.5243, 0.8113], ["O", 0.0027, 0.4941, 0.6197], ["O", 0.8429, 0.3303, 0.6616], ["Ga", 0.161, 0.1574, 0.6459], ["Ga", 0.0187, 0.3575, 0.8574], ["Ga", 0.8738, 0.8369, 0.9438], ["O", 0.3979, 0.7711, 0.7134], ["O", 0.2693, 0.1907, 0.7398], ["O", 0.6751, 0.8414, 0.9651], ["O", 0.0119, 0.6733, 0.6611], ["O", 0.6429, 0.522, 0.913], ["O", 0.3152, 0.3069, 0.917], ["O", 0.9109, 0.2139, 0.7127], ["Ga", 0.8576, 0.0499, 0.6877], ["O", 0.1759, 0.9768, 0.7892], ["O", 0.658, 0.3354, 0.9643], ["Si", 0.586, 0.6718, 0.6413], ["O", 0.6674, 0.0076, 0.6704], ["Ga", 0.4636, 0.6233, 0.7839], ["Ga", 0.4814, 0.1518, 0.9445], ["Ga", 0.8374, 0.5023, 0.6482], ["O", 0.8967, 0.5014, 0.9164], ["O", 0.494, 0.8013, 0.7654], ["O", 0.8688, 0.2312, 0.8784]]}, "definitions": "The barrier for holes is the channel's valence edge less the insulator's, and that for electrons is the insulator's conduction edge less the channel's. By our own rule, the glass's valence edge passes over one filled level for every 20 anions, which in oxides usually puts it 0.2 to 0.7 eV under the highest, and with nitrogen can put it further. Its conduction edge passes over up to as many empty levels that are spread over fewer than ten atoms.", "run_times": ["r²SCAN and HSE06 on the channel's crystal (8 atoms): 8 s on 16 vCPUs (Intel Xeon).", "melt, quench and vibrations of the glass with PET-MAD, 6 runs (117 atoms): 2,373 to 4,207 s each on 4 vCPUs (AMD EPYC).", "r²SCAN relaxation of the glass in the DFT code, 6 runs (117 atoms): 227 to 546 s each on 16 vCPUs (AMD EPYC, Intel Xeon).", "levels of the glass in the DFT code, once with HSE06 and twice with dielectric-dependent PBE0, 6 runs (117 atoms): 322 to 567 s each on 16 vCPUs (AMD EPYC).", "melt and quench of the insulator on the channel with PET-MAD, 10 runs (297 atoms): 1,371 to 3,341 s each on 16 vCPUs (AMD EPYC).", "r²SCAN relaxation of the stack in the DFT code, 10 runs (393 atoms): 191 to 1,178 s each on 16 vCPUs (AMD EPYC, Intel Xeon)."]}